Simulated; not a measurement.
{"material": "amorphous Si₆₀B₄₀ oxide", "family": "silicate glasses and oxynitrides", "design": {"base": "Si", "second": "B", "second_percent": 40, "third": null, "third_percent": 0, "fourth": null, "fourth_percent": 0, "nitrogen": 0}, "nominal_atomic_percent": {"B": 14.29, "O": 64.29, "Si": 21.43}, "method": "One cell of this glass, which learned potentials quenched from the melt and DFT then relaxed. One cell's values scatter about the glass's. Springs kept the hot anions from pairing. So fast a quench leaves more disorder than a real glass has, and the composition may really crystallise or unmix. VASP then calculated the cells in r²SCAN+rVV10 at one k-point, without spin. A cell counts as relaxed if no force is over 0.15 eV/Å. A learned potential proposes how the ions follow a strain or a field, and directions in which it slides are pinned. That can leave one cell's modulus a fifth too high. The moduli are Voigt's averages, an upper bound. Neighbours are counted within 1.32 times the cation's usual distance to its three nearest anions, and their means are over the cations. The mean bond length averages each kind of bond's median. The formation energy is from the elements' crystals and molecules, whose runs had their own cutoff and k-meshes, with no correction. The electrons' responses are plain r²SCAN's. The spectrum is of independent electrons on a finer mesh, with the empty bands raised by HSE06's shift. Tauc's line is fitted where α is 30,000 to 200,000 per cm, and no gap is given where it ends well below the cells' lowest transitions. The index is at 633 nm, from ε∞ in a finite field, with that spectrum's dispersion.", "check_against_measurements": {"summary": "Against measurements on dense films and bulk glasses of oxides and oxynitrides, this method's mean error, and its root-mean-square error in a change, were: density 1% low and 5% (45 cases); Young's modulus 18% low and 21% (29 cases); index 1% high and 3% (34 cases); dielectric constant κ 3% low and 37% (76 cases); Tauc gap 13% low and 23% (31 cases, and 1 with no value). Over amorphous materials of all sorts, they were 1% high and 2% for 50 bond lengths, and 1% high and 13% for 53 coordination numbers. No formation energy or thermal conductivity was compared.", "properties": {"density": {"bar": "met", "least_change_taken_as_resolved": "12%"}, "Young's modulus": {"bar": "missed, with an error in a change of 21% (23% among films), against a bar of 11% and 64% for predicting no change", "least_change_taken_as_resolved": "26%"}, "refractive index": {"bar": "missed, with an error in a change of 4.1% among films, against a bar of 3.5% and 19% for predicting no change", "least_change_taken_as_resolved": "7%"}, "dielectric constant κ": {"bar": "missed, with an error in a change of 37% (45% among films), against a bar of 15% and 90% for predicting no change", "least_change_taken_as_resolved": "57%"}, "Tauc gap": {"bar": "missed, with an error in a change of 23%, against a bar of 9% and 39% for predicting no change", "least_change_taken_as_resolved": "26%"}, "mean bond length": {"bar": "missed, with an error in a change of 2.7% among films, against a bar of 2% and 22% for predicting no change", "least_change_taken_as_resolved": "4%"}, "mean coordination number": {"bar": "missed, with an error in a change of 13% (15% among films), against a bar of 10% and 69% for predicting no change", "least_change_taken_as_resolved": "17%"}}}, "atoms_in_the_cell": {"B": 14, "O": 63, "Si": 21}, "density_g_per_cm3": 2.048, "youngs_modulus_gpa": 43.511, "mean_coordination": 3.6, "mean_bond_length_angstrom": 1.537, "formation_energy_ev_per_atom": -2.802, "static_dielectric_constant": 3.525, "refractive_index": 1.452, "tauc_gap_ev": 8.392, "bulk_modulus_gpa": 34.238, "shear_modulus_gpa": 16.888, "electronic_dielectric_constant": 2.089, "hse06_gap_between_levels_at_gamma_ev": 7.402, "failures": [], "structure_from_the_learned_potential": {"cubic_cell_side_angstrom": 11.226, "positions_angstrom": {"B": [[8.601, 10.948, 10.809], [2.312, 5.564, 10.384], [0.301, 10.779, 8.7], [7.215, 10.816, 8.834], [6.266, 5.877, 8.264], [4.397, 1.044, 6.34], [10.5, 8.628, 7.87], [9.113, 3.759, 1.317], [8.479, 0.159, 6.667], [0.65, 3.402, 4.952], [5.68, 6.092, 5.954], [7.88, 8.57, 10.767], [4.043, 8.919, 2.971], [8.795, 8.592, 2.893]], "O": [[2.85, 4.66, 7.18], [5.327, 5.929, 9.244], [3.682, 11.222, 6.857], [0.175, 11.063, 10.032], [10.154, 0.8, 3.024], [8.115, 0.043, 5.357], [4.84, 3.52, 8.382], [11.215, 10.276, 1.32], [1.349, 5.166, 0.023], [6.164, 9.571, 4.87], [9.124, 0.446, 0.602], [1.54, 4.431, 4.968], [7.243, 4.93, 8.394], [0.949, 8.14, 3.915], [6.487, 0.616, 3.391], [10.485, 7.808, 8.95], [10.395, 8.125, 6.598], [9.916, 7.883, 2.611], [5.601, 3.79, 10.901], [0.183, 2.971, 3.742], [5.871, 3.186, 2.338], [10.308, 4.261, 0.925], [6.56, 1.535, 0.826], [7.905, 0.296, 9.795], [8.761, 9.901, 2.523], [10.665, 9.957, 8.031], [2.693, 9.073, 8.327], [3.516, 8.549, 4.165], [5.629, 0.79, 5.823], [8.207, 7.348, 10.258], [1.7, 9.081, 10.806], [8.817, 9.566, 10.769], [1.886, 9.521, 5.951], [10.509, 6.758, 0.11], [3.273, 4.635, 10.194], [5.138, 4.806, 5.962], [9.0, 3.061, 2.473], [9.003, 5.888, 6.769], [10.456, 6.315, 4.654], [9.212, 3.382, 7.532], [9.557, 0.932, 7.01], [6.056, 10.142, 9.118], [9.638, 5.34, 9.286], [9.155, 2.505, 4.951], [0.475, 6.042, 2.334], [7.762, 7.955, 3.505], [2.403, 6.859, 5.736], [4.748, 10.744, 0.109], [4.254, 8.455, 10.262], [6.63, 8.799, 0.032], [5.304, 8.461, 2.709], [7.976, 3.938, 0.584], [1.363, 0.047, 7.991], [6.142, 6.635, 7.127], [3.934, 2.342, 6.301], [0.18, 2.843, 6.14], [5.788, 6.837, 4.813], [2.307, 6.781, 9.74], [2.215, 0.231, 0.552], [0.397, 5.766, 6.952], [7.67, 10.74, 7.561], [3.355, 9.742, 2.141], [4.218, 1.031, 2.142]], "Si": [[4.783, 4.462, 9.708], [9.717, 6.812, 9.952], [1.813, 5.432, 6.227], [6.576, 11.136, 4.854], [5.764, 1.529, 2.276], [9.851, 2.413, 6.415], [9.933, 2.31, 3.539], [2.159, 8.27, 4.967], [5.412, 9.544, 10.498], [11.076, 7.094, 3.377], [0.046, 5.548, 0.857], [4.222, 3.819, 6.911], [6.247, 8.182, 4.024], [1.009, 10.467, 0.076], [8.793, 4.853, 7.996], [10.37, 6.534, 6.244], [6.55, 3.188, 0.806], [9.838, 10.942, 1.876], [2.434, 10.288, 7.268], [3.629, 11.059, 1.229], [2.722, 8.34, 9.778]]}}, "structure_relaxed_by_dft": {"cubic_cell_side_angstrom": 11.235, "positions_angstrom": {"B": [[8.613, 10.952, 10.828], [2.306, 5.582, 10.373], [0.281, 10.787, 8.702], [7.227, 10.815, 8.844], [6.287, 5.887, 8.278], [4.392, 1.053, 6.339], [10.495, 8.634, 7.867], [9.124, 3.764, 1.32], [8.486, 0.163, 6.668], [0.656, 3.413, 4.961], [5.691, 6.102, 5.964], [7.874, 8.567, 10.784], [4.045, 8.927, 2.973], [8.806, 8.599, 2.908]], "O": [[2.861, 4.682, 7.197], [5.356, 5.942, 9.271], [3.668, 0.015, 6.864], [0.157, 11.051, 10.04], [10.181, 0.796, 3.038], [8.112, 0.057, 5.357], [4.849, 3.541, 8.399], [11.222, 10.269, 1.326], [1.332, 5.186, 11.228], [6.172, 9.578, 4.87], [9.139, 0.442, 0.614], [1.55, 4.443, 4.984], [7.258, 4.932, 8.393], [0.958, 8.142, 3.925], [6.487, 0.595, 3.376], [10.488, 7.813, 8.949], [10.386, 8.124, 6.595], [9.93, 7.892, 2.634], [5.601, 3.796, 10.922], [0.18, 2.987, 3.755], [5.885, 3.17, 2.343], [10.312, 4.286, 0.929], [6.564, 1.528, 0.806], [7.929, 0.283, 9.801], [8.774, 9.912, 2.542], [10.652, 9.965, 8.029], [2.695, 9.102, 8.336], [3.522, 8.59, 4.181], [5.614, 0.792, 5.8], [8.207, 7.355, 10.247], [1.688, 9.074, 10.805], [8.807, 9.568, 10.806], [1.876, 9.534, 5.964], [10.509, 6.778, 0.109], [3.285, 4.668, 10.21], [5.142, 4.818, 5.977], [9.022, 3.052, 2.471], [9.024, 5.867, 6.766], [10.483, 6.308, 4.654], [9.225, 3.371, 7.55], [9.577, 0.926, 7.01], [6.077, 10.126, 9.137], [9.654, 5.347, 9.292], [9.172, 2.514, 4.963], [0.488, 6.06, 2.322], [7.765, 7.96, 3.507], [2.413, 6.877, 5.745], [4.741, 10.739, 0.095], [4.246, 8.447, 10.27], [6.621, 8.786, 0.041], [5.304, 8.459, 2.714], [7.981, 3.931, 0.587], [1.344, 0.048, 7.992], [6.151, 6.643, 7.14], [3.939, 2.358, 6.318], [0.188, 2.85, 6.153], [5.794, 6.847, 4.821], [2.293, 6.791, 9.709], [2.206, 0.21, 0.54], [0.408, 5.784, 6.962], [7.665, 10.761, 7.56], [3.355, 9.737, 2.128], [4.226, 1.015, 2.127]], "Si": [[4.793, 4.478, 9.729], [9.722, 6.823, 9.955], [1.826, 5.449, 6.238], [6.576, 11.145, 4.848], [5.77, 1.514, 2.264], [9.871, 2.413, 6.428], [9.946, 2.309, 3.546], [2.168, 8.29, 4.977], [5.41, 9.53, 10.507], [11.097, 7.097, 3.378], [0.045, 5.565, 0.849], [4.228, 3.833, 6.926], [6.252, 8.185, 4.027], [0.996, 10.458, 0.071], [8.81, 4.845, 8.007], [10.384, 6.533, 6.244], [6.556, 3.186, 0.808], [9.853, 10.947, 1.89], [2.429, 10.31, 7.273], [3.623, 11.054, 1.218], [2.716, 8.344, 9.773]]}}, "run_times": ["melt and quench on the learned potential PET-MAD-S 1.6 (with VASP's single points, to correct its pressure), 4 runs (98 atoms): 6,847 to 7,522 s each on 4 vCPUs (AMD EPYC).", "r²SCAN+rVV10 relaxation in VASP, 6 runs (98 atoms): 209 to 613 s each on 16 vCPUs (AMD EPYC, Intel Xeon).", "r²SCAN response to a field in VASP, 4 runs (98 atoms): 693 to 1,427 s each on 16 vCPUs (AMD EPYC, Intel Xeon).", "r²SCAN response to a field in VASP (again, by damped steps, as the Born charges had missed their sum rule), 3 runs (98 atoms): 842 to 2,381 s each on 16 vCPUs (AMD EPYC, Intel Xeon).", "r²SCAN+rVV10 force constants in VASP, 4 runs (98 atoms): 321 to 613 s each on 16 vCPUs (AMD EPYC, Intel Xeon).", "r²SCAN+rVV10 elastic constants in VASP, 5 runs (98 atoms): 634 to 818 s each on 16 vCPUs (AMD EPYC, Intel Xeon).", "HSE06 levels in VASP, 4 runs (98 atoms): 84 to 139 s each on 16 vCPUs (AMD EPYC, Intel Xeon).", "r²SCAN optical spectrum in VASP, 4 runs (98 atoms): 345 to 587 s each on 16 vCPUs (AMD EPYC, Intel Xeon).", "melt and quench on the learned potential PET-MAD-S 1.6, 2 runs (98 atoms): 8,345 to 8,552 s each on 4 vCPUs (AMD EPYC).", "r²SCAN+rVV10 elastic constants in VASP, with no result: 1,055 s on 16 vCPUs (AMD EPYC)."]}